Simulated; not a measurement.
{"material": "YRh₅ on 6H-SiC(000-1)", "family": "contacts to silicon carbide", "design": {"semiconductor": "6H-SiC", "face": "(000-1)", "contact": "YRh5"}, "name": "YRh₅ on 6H-SiC(000-1)", "semiconductor": "6H-SiC", "semiconductor_face": "(000-1)", "contact": "YRh5", "contact_structure": "relaxed from COD 1523668", "contact_space_group": "P6/mmm", "spin": "none, so any magnetic order is left out", "terminating_element": null, "segregated_element": null, "method": "Periodic cells of alternating semiconductor and contact, each with two interfaces and its own orientation of the contact, which takes the strain. The learned potential PET-MAD chose each cell's endings and arrangement. Our DFT code then relaxed all but the semiconductor's middle in r²SCAN (PAW, 480 eV). A barrier joins r²SCAN's Fermi level to the bulk's HSE06 band edges through the electrostatic potential in that middle, with spin–orbit coupling in the valence edge. It is the named face's, and the interface energy is the mean of that face's and the opposite one's. The interface energy is against the bulk semiconductor and a bulk supercell of the strained contact that is free to distort, at the chemical potentials given, which are in the middle of any range that is left free, and against the pure element for any added atoms. That supercell has the area in which the cell was searched, and is at least 8 Å thick. The interface energy with no reservoir has each cell at the potentials that favour it least, of those that the two crystals allow. A relaxation has settled once its forces are under 0.12 eV/Å and the next step promises under 0.03 eV, or once they are under 0.35 eV/Å and two steps have gained under 0.03 eV.", "check_against_measurements": {"summary": "This method failed its comparison with measurements on such contacts. Against 8 published barriers of cleanly laid or reacted contacts on bare 6H-SiC, it was 0.39 eV off (root mean square), and 0.18 eV too high on average. Seven more, on oxygen-covered 3C-SiC, were 0.71 eV too low. Over all 15, the difference between two contacts was 0.51 eV off, which is worse than the 0.41 eV of predicting none, and had the right sign in only 12 of 23 pairs that differ by 0.2 eV or more. Most compounds, and interface energies, are unchecked. The calculated gaps are 0.11 to 0.14 eV under the measured ones in Hara's thesis (Kyoto University). So these values are this method's, and aren't known to be a real contact's.", "properties": {}}, "notes": ["on this polar face the barrier is rough, as the potential's slope in the semiconductor's middle is followed in a straight line to the face", "every interface is clean and at 0 K; the search lets the outer 3 to 4 Å of each crystal mix, which for a reactive metal can take up most or all of the contact, as that may be only 11 Å thick", "the search is short and can miss the lowest arrangement, and the barriers have no image lowering or band bending", "the k-mesh is shifted to leave out the zone's centre, so states at a band's very edge aren't sampled; a negative barrier means that the Fermi level lies in the band, and its size is rough", "VASP supplied the band edges' small steps from the k-mesh to the true extrema, and the spin–orbit shift", "the search could add or remove outer atoms, so the element that meets the contact needn't be the one that usually ends this face"], "caution": "Some of these results are doubtful; see the notes after them.", "electron_barrier_eV": 0.78, "hole_barrier_eV": 2.13, "hse06_band_gap_eV": 2.91, "interface_energy_J_per_m2": -0.55, "interface_energy_with_no_reservoir_J_per_m2": -0.02, "values_are": "means over the cells", "cells_without_a_result": 0, "barrier_standard_error_eV": 0.27, "barrier_standard_error_is": "from the 0.27 eV by which such a contact's cells usually scatter", "chemical_potentials_against_the_elements_eV": {"Si": -0.36, "C": -0.36, "Y": -0.98, "Rh": -0.2}, "cells": [{"contact_face": "(0001)", "contact_strains_percent": [2.8, 2.8], "area_angstrom2": 24.6, "formula": "C24Rh17Si27Y4", "electron_barrier_eV": 0.78, "hole_barrier_eV": 2.13, "interface_energy_J_per_m2": -0.55, "rough_electron_barrier_at_the_opposite_face_eV": 0.71, "k_mesh": [6, 6, 1], "largest_force_eV_per_angstrom": 0.102, "relaxation_settled": true, "thickest_mixed_layer_angstrom": 0.0, "contact_atoms": 21, "contact_atoms_over_3.6_angstrom_from_the_semiconductors": 15, "structure_from_the_learned_potential": {"lattice_angstrom": [[4.615, 2.664, 0.0], [-4.615, 2.664, 0.0], [1.544, 0.876, 36.42]], "species": ["Rh", "Rh", "Rh", "Y", "Rh", "Rh", "Si", "Si", "Si", "C", "C", "C", "Si", "Si", "Si", "C", "C", "C", "Si", "Si", "Si", "C", "C", "C", "Si", "Si", "Si", "C", "C", "C", "Si", "Si", "Si", "C", "C", "C", "Si", "Si", "Si", "C", "C", "C", "Si", "Si", "Si", "C", "C", "C", "Si", "Si", "Si", "C", "C", "C", "Si", "Si", "Si", "Rh", "Rh", "Y", "Rh", "Rh", "Rh", "Y", "Rh", "Rh", "Rh", "Rh", "Rh", "Y", "Rh", "Rh"], "cartesian_positions_angstrom": [[0.754, 2.222, -14.348], [-1.542, 3.569, -14.35], [-3.84, 2.222, -14.347], [-1.541, 0.894, -12.957], [-0.004, 3.555, -12.016], [-3.078, 3.558, -12.016], [1.526, 4.449, -10.381], [-1.539, 4.428, -10.38], [0.011, 1.785, -10.38], [3.076, 3.554, -9.829], [1.538, 0.889, -9.722], [-0.0, 3.554, -9.721], [-1.538, 0.89, -7.886], [-3.076, 3.555, -7.85], [0.0, 3.554, -7.85], [-1.538, 2.66, -7.256], [1.544, 2.669, -7.256], [-0.005, 0.005, -7.256], [-1.538, 2.662, -5.348], [-0.002, 0.002, -5.348], [1.542, 2.667, -5.348], [1.539, 0.889, -4.728], [-1.538, 0.889, -4.723], [0.001, 3.553, -4.728], [1.538, 0.888, -2.831], [-1.538, 0.888, -2.831], [0.0, 3.553, -2.831], [0.0, 1.776, -2.204], [1.538, 4.441, -2.204], [-1.538, 4.441, -2.204], [0.0, 1.776, -0.317], [1.538, 4.441, -0.317], [-1.538, 4.441, -0.317], [-1.538, 2.664, 0.307], [0.0, 0.0, 0.307], [1.538, 2.664, 0.307], [-1.538, 2.664, 2.2], [0.0, 0.0, 2.2], [1.538, 2.664, 2.2], [0.0, 1.776, 2.831], [1.538, 4.441, 2.831], [-1.538, 4.441, 2.831], [0.0, 1.775, 4.716], [1.539, 4.44, 4.715], [-1.538, 4.44, 4.715], [1.54, 0.886, 5.349], [-1.539, 0.886, 5.35], [0.0, 3.553, 5.35], [1.54, 0.884, 7.232], [-0.002, 3.551, 7.234], [-1.541, 0.884, 7.234], [0.0, 0.003, 7.857], [1.533, 2.658, 7.858], [-1.535, 2.657, 7.86], [0.006, 0.105, 9.728], [1.449, 2.603, 9.731], [-1.455, 2.614, 9.735], [-3.081, 1.767, 11.157], [3.083, 1.777, 11.158], [-0.001, 1.769, 12.205], [-2.295, 3.098, 13.573], [2.291, 3.097, 13.578], [-0.0, 4.447, 13.579], [0.005, 1.773, 15.941], [3.076, 1.771, 15.674], [-3.072, 1.778, 15.674], [-2.298, 3.103, 17.825], [0.002, 4.442, 17.824], [2.305, 3.105, 17.823], [0.007, 1.772, 19.735], [3.077, 1.773, 19.978], [-3.071, 1.773, 19.979]]}, "structure_relaxed_in_r2scan": {"lattice_angstrom": [[4.615, 2.664, 0.0], [-4.615, 2.664, 0.0], [1.541, 0.884, 36.358]], "species": ["Rh", "Rh", "Rh", "Y", "Rh", "Rh", "Si", "Si", "Si", "C", "C", "C", "Si", "Si", "Si", "C", "C", "C", "Si", "Si", "Si", "C", "C", "C", "Si", "Si", "Si", "C", "C", "C", "Si", "Si", "Si", "C", "C", "C", "Si", "Si", "Si", "C", "C", "C", "Si", "Si", "Si", "C", "C", "C", "Si", "Si", "Si", "C", "C", "C", "Si", "Si", "Si", "Rh", "Rh", "Y", "Rh", "Rh", "Rh", "Y", "Rh", "Rh", "Rh", "Rh", "Rh", "Y", "Rh", "Rh"], "cartesian_positions_angstrom": [[0.773, 2.224, -14.344], [-1.539, 3.553, -14.345], [-3.853, 2.224, -14.346], [-1.539, 0.892, -12.921], [-0.002, 3.556, -12.002], [-3.076, 3.556, -12.002], [1.52, 4.454, -10.381], [-1.539, 4.424, -10.38], [0.017, 1.789, -10.381], [3.076, 3.555, -9.817], [1.538, 0.891, -9.712], [-0.001, 3.555, -9.712], [-1.539, 0.89, -7.892], [-3.077, 3.554, -7.856], [-0.001, 3.555, -7.856], [-1.538, 2.661, -7.248], [1.543, 2.669, -7.248], [-0.005, 0.005, -7.248], [-1.538, 2.662, -5.351], [-0.003, 0.003, -5.351], [1.542, 2.667, -5.351], [1.539, 0.889, -4.722], [-1.538, 0.889, -4.717], [0.0, 3.554, -4.722], [1.538, 0.888, -2.831], [-1.538, 0.888, -2.831], [0.0, 3.553, -2.831], [0.0, 1.776, -2.204], [1.538, 4.441, -2.204], [-1.538, 4.441, -2.204], [0.0, 1.776, -0.317], [1.538, 4.441, -0.317], [-1.538, 4.441, -0.317], [-1.538, 2.664, 0.307], [0.0, 0.0, 0.307], [1.538, 2.664, 0.307], [-1.538, 2.664, 2.2], [0.0, 0.0, 2.2], [1.538, 2.664, 2.2], [0.0, 1.776, 2.831], [1.538, 4.441, 2.831], [-1.538, 4.441, 2.831], [0.0, 1.776, 4.721], [1.539, 4.44, 4.718], [-1.538, 4.44, 4.718], [1.541, 0.886, 5.347], [-1.54, 0.886, 5.347], [0.0, 3.554, 5.347], [1.541, 0.885, 7.236], [0.0, 3.553, 7.236], [-1.54, 0.885, 7.236], [0.0, 0.005, 7.861], [1.532, 2.658, 7.86], [-1.531, 2.658, 7.861], [0.0, 0.06, 9.744], [1.48, 2.632, 9.743], [-1.48, 2.632, 9.743], [-3.072, 1.776, 11.165], [3.073, 1.776, 11.165], [0.0, 1.776, 12.191], [-2.313, 3.11, 13.585], [2.314, 3.11, 13.585], [0.001, 4.439, 13.581], [0.002, 1.775, 15.895], [3.072, 1.773, 15.655], [-3.07, 1.775, 15.655], [-2.316, 3.118, 17.794], [0.002, 4.428, 17.806], [2.32, 3.118, 17.792], [0.002, 1.774, 19.708], [3.057, 1.775, 19.946], [-3.052, 1.772, 19.946]]}}], "notes_on_the_results": {"notes": ["at this strain the contact's ideal crystal is unstable, and distorts in the cell as it does in the bulk; the interface energy is rough, since a thin film needn't distort just as that bulk does, and each 0.03 eV an atom between them is worth about 0.2 J/m², or 37% of the interface energy", "a negative interface energy may mean that the two crystals gain by reacting, or may come from where a free chemical potential was put in its range. The barrier is that of the arrangements found, and another search could give a different one", "the search could add or remove atoms at the chemical potentials given, as if from a reservoir, and the interface energy includes what that gained; had the two crystals been their only source, with pure elements left over, the same cells would give −0.02 J/m², or less if those elements reacted in turn"]}, "run_times": ["structure search with the learned potential PET-MAD (72 atoms): 434 s on 16 vCPUs (AMD EPYC).", "r²SCAN relaxation in our DFT code (72 atoms): 130 s on 16 vCPUs (Intel Xeon).", "r²SCAN single point in our DFT code (72 atoms): 206 s on 16 vCPUs (Intel Xeon).", "relaxation of the strained bulk contact with the learned potential PET-MAD (6 atoms): 11 s on 4 vCPUs (AMD EPYC).", "relaxations of a shaken bulk supercell with the learned potential PET-MAD (12 atoms): 24 s on 16 vCPUs (AMD EPYC).", "r²SCAN relaxation of a bulk supercell of the contact in our DFT code (12 atoms): 24 s on 16 vCPUs (Intel Xeon).", "r²SCAN single point of a bulk supercell of the contact in our DFT code, 2 runs (12 atoms): 15 to 19 s each on 16 vCPUs (Intel Xeon).", "r²SCAN single points of the bulk references in our DFT code (6 atoms): 10 s on 16 vCPUs (Intel Xeon)."]}